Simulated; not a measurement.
{"formula": "BaCrS3", "space_group": "Pnma", "property": "relaxed structure and formation energy", "method": {"name": "r²SCAN", "program": "dft", "known_error": "On magnetic metals in our tests, it missed measured formation enthalpies by 0.08 eV per atom and volumes by 2% on average. Its competing phases and elements may have used any of our builds. Put on one zero, their energies agreed within 0.13 meV per atom in nine of ten, but about one magnetic run in fifty ended in another state."}, "notes": ["A learned potential took the relaxation's first steps, and DFT finished it. No distortion of lower symmetry was looked for, except any that an order of spins or orbitals brings, so the crystal may be unstable against one.", "The hull is built from a list of measured and predicted phases of these elements, in the same method. Most of those were relaxed by a learned potential and then loosely by DFT, which in a few left the potential's cell as it was.", "In our tests the cohesive energies of 22 transition metals missed by 0.4 eV per atom on average, and a compound carries its elements' errors in proportion.", "A label such as S1 counts that element's sites, in the structure's order.", "The formation energy is relative to bcc Ba, antiferromagnetic bcc Cr and orthorhombic S₈.", "Without a U, r²SCAN can turn an insulating sulfide or selenide with moments into a metal, as r²SCAN did GaV₄S₈ in our tests, though most such metals had no gap in HSE06 either.", "r²SCAN can give a metal moments that are too large, or that the real one lacks, and can choose the wrong order."], "caution": "Some of these results are doubtful; see the notes after them.", "values": {"formation_energy_eV_per_atom": -1.45, "energy_above_hull_meV_per_atom": 86, "cohesive_energy_eV_per_atom": 4.33, "band_gap_eV": 0.0, "states_at_fermi_level_per_eV_per_atom": 0.29, "unenhanced_sommerfeld_coefficient_mJ_per_K2_per_mol_of_atoms": 0.69, "density_g_per_cm3": 4.29, "volume_Å3_per_atom": 22.11, "magnetic_order": "antiferromagnetic", "kind_of_order_is_decided_in_this_method": true, "net_moment_μB_per_formula_unit": 0.0, "dimensions_of_bonding": 3, "is_polar": false, "nearest_neighbours_Å": {"Cr–S": 2.23, "Ba–S": 3.22}, "neighbours": {"Ba": "12 S at 3.22 to 3.68 Å [BaS₁₂ anticuboctahedron]", "Cr": "6 S at 2.23 to 2.54 Å and 2 Cr at 2.90 Å [CrS₆ octahedron, uneven bonds, angles 84 to 100°]", "S1": "2 Cr at 2.23 and 2.54 Å (75° apart) and 4 Ba (1 at 3.22, 2 at 3.42 and 1 at 3.68 Å)", "S2": "2 Cr at 2.34 and 2.41 Å (75° apart) and 4 Ba at 3.30 to 3.66 Å"}, "shortest_distances_of_other_pairs_Å": {"Ba–Cr": 3.97}, "lowest_mixture_of_other_formulas": [{"formula": "BaCr2S4", "space_group": "Pmmn", "share_of_atoms": 0.7, "formation_energy_eV_per_atom": -1.477, "structure_is_by_analogy": true}, {"formula": "BaS2", "space_group": "C2/c", "share_of_atoms": 0.3, "formation_energy_eV_per_atom": -1.672, "structure_is_from": "the Materials Project"}], "energy_above_that_mixture_meV_per_atom": 86}, "structure": {"cell": {"a": 5.743, "b": 6.818, "c": 11.295}, "sites": [["Ba", "4c", 0.2485, 0.25, 0.0865], ["Cr", "4c", 0.0466, 0.25, 0.7326], ["S", "4c", 0.2968, 0.25, 0.582], ["S", "8d", 0.2152, 0.5105, 0.3326]], "relaxed_in": "r²SCAN", "before_relaxation": {"source": "a calculated one from the Open Quantum Materials Database", "space_group": "Pnma", "cell": {"a": 5.624, "b": 6.735, "c": 11.65}, "sites": [["Ba", "4c", 0.2425, 0.25, 0.0859], ["Cr", "4c", 0.044, 0.25, 0.739], ["S", "4c", 0.3001, 0.25, 0.589], ["S", "8d", 0.213, 0.5086, 0.3318]]}}, "notes_on_the_results": {"notes": ["The states at the Fermi level are averaged over about 0.1 eV. Its bands overlap so little that this average may be what gives it most of them, so they and the Sommerfeld coefficient are only rough.", "Through its 12 S, Ba shares faces with 8 Ba and 6 Cr, and corners with 6 Ba and 6 Cr. Through its 6 S, Cr shares faces with 6 Ba and 2 Cr, and corners with 6 Ba.", "Another structure of this formula, one built by analogy with a form of BaVS₃, in space group C222_1, lies 6 meV per atom above the crystal.", "It has no gap, as the valence and conduction bands overlap, by at least 0.13 eV."]}, "run_times": {"relaxation_and_ground_state": ["The learned potential PET-OMat, first guess at the structure, which DFT may not use (20 atoms): 11 s on 4 vCPUs (AMD EPYC).", "r²SCAN single point (20 atoms, 24 k-points, spin-polarised): 25 s on 4 vCPUs (AMD EPYC).", "r²SCAN single point, 16 runs: from 10 s (20 atoms, 108 k-points, light settings) to 35 s (40 atoms, 60 k-points, spin-polarised, light settings) on 16 vCPUs (AMD EPYC), summing to 5.6 min.", "r²SCAN relaxation, 2 runs (20 atoms, 100 k-points, spin-polarised): 36 s (7 steps) and 48 s (10 steps) on 16 vCPUs (AMD EPYC).", "r²SCAN single point with band energies, 2 runs (20 atoms, 180 k-points, spin-polarised): 42 s (bands at 44 k-points) and 47 s (bands at 158 k-points) on 16 vCPUs (AMD EPYC).", "Together these used 2.3 vCPU-hours."]}}